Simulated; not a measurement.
{"formula": "AlTaO4", "space_group": "I4_1md", "property": "point defect", "of": {"defect": "interstitial Al"}, "method": {"name": "HSE06 supercell at one k-point, with the atoms held where r²SCAN left them after a search in PBEsol, and corrected for its size", "program": "VASP 6.6.1, with our DFT code for the band gap and the permittivities, and pydefect 0.10.1 for the correction"}, "notes": ["Charges from +3 to +1 were calculated, in a supercell of 96 atoms whose images lie 10.9 Å apart. There, at one mean-value k-point, away from Γ, VASP relaxed six defect structures with PBEsol, and then, with r²SCAN, the best at each charge that the defect held. A relaxation stops, often at its first step in the second functional, once it is predicted to gain under 4 meV more in the first or 8 meV in the second, and that gain is counted. One that runs out of steps may have up to 50 meV left. The size correction (after Kumagai and Oba) uses a static permittivity of 18 to 35 by axis.", "Only its likeliest places were calculated, so a lower one may have been missed. Only the nearest neighbours are listed, so longer bonds may be left out.", "In such a compound of Ta, HSE06's gap may be too wide as well as too narrow, and the levels' depths err with it.", "The remaining notes are on the crystal's structure and ground state.", "In a wide-gap oxide of Ti, V, Nb, Ta, Mo or W, the gap in r²SCAN is typically 0 to 15% below the measured edge of absorption, by our tests."], "caution": "Some of these results are doubtful; see the notes after them.", "values": {"host_band_gap_eV": 4.28, "stable_charges": null, "transition_levels": [{"charges": "+3/+2", "above_valence_band_eV": null, "below_conduction_band_eV": null}, {"charges": "+2/+1", "above_valence_band_eV": null, "below_conduction_band_eV": null}, {"charges": "+1/0", "above_valence_band_eV": null, "below_conduction_band_eV": null}]}, "structure": {"cell": {"a": 6.468, "c": 5.914}, "sites": [["Al", "4a", 0, 0, 0], ["Ta", "4a", 0, 0, 0.4895], ["O", "8b", 0, 0.1941, 0.7623], ["O", "8b", 0, 0.1997, 0.2486]], "relaxed_in": "r²SCAN", "starting_structure": "a calculated one from the Alexandria database"}, "ground_state": {"method": "r²SCAN", "program": "our DFT code", "energy_above_hull_meV_per_atom": 42, "magnetic_order": "none"}, "notes_on_the_results": {"notes": ["VASP then ran HSE06 on two of the defect's structures and on the perfect cell, with the atoms held. Those are the states that were stable in r²SCAN or might become so, and the hybrid hasn't tested any other charge. The valence-band top is the perfect cell's highest level, moved by r²SCAN's step from its k-point to the true top, and the gap of 4.3 eV is HSE06's by our DFT code. These values leave out spin–orbit coupling, which narrows the ground state's gap by 0.03 eV.", "As the Fermi level rises through the gap, the defect's charge seems to go from +3 to +2, then +1, then 0. (+3/+2) isn't settled: at a charge of +2, the study in r²SCAN, with self-interaction taken out, traps its electron, and the hybrid binds it less than that study does, and by under 0.6 eV if at all, on a structure from that study. (+2/+1) isn't settled: at a charge of +2, the study in r²SCAN, with self-interaction taken out, traps its electron, and the hybrid binds it less than that study does, and by under 0.6 eV if at all, on a structure from that study. (+1/0) isn't settled: at a charge of +1, a further electron may well be held like the one before it, but this method can't show by how much. It isn't known whether the defect can turn negative.", "Counting from the valence-band top, the study from r²SCAN's energies, in the same gap, has (+3/+2) at 3.49 eV; (+2/+1) not settled; (+1/0) not settled. That study's energy at a charge of +2 isn't plain r²SCAN's, whose self-interaction tends to spread a carrier. The trapped electron's energy is taken from its orbital, as calculated in the same structure without that carrier. Not all of that study's levels are settled.", "At a charge of +3, it has 6 O at 1.76 to 1.99 Å.", "With self-interaction taken out, the study in r²SCAN traps an electron 0.78 eV from the conduction-band bottom, at a charge of +2. Methods can differ by half an eV or more on such a carrier, even on one structure.", "These further numbers aren't settled. A state at a charge of +2 isn't counted, since a carrier is bound less than in r²SCAN with its self-interaction taken out. If it is counted, then by HSE06's own states, at +3 and +2, (+3/+2) lies 0.39 eV below the conduction-band bottom.", "The remaining notes are on the crystal's structure and ground state.", "The crystal lies 42 meV per atom above another structure of this formula, a measured one (COD 9004254) in space group Pbcn."], "on_the_method": {"known_error": "This sort of defect wasn't checked systematically, but donors' levels deeper than 0.1 eV were 0.3 eV from measured ones on average, and anion vacancies' 0.5 eV."}}, "run_times": {"this_property": ["Our DFT code, r²SCAN single point (12 atoms, 72 k-points): 15 s on 4 vCPUs (Intel Xeon).", "Our DFT code, HSE06 single point (12 atoms, 45 k-points): 11 s on 16 vCPUs (AMD EPYC).", "Our DFT code, r²SCAN single point with band energies (12 atoms, 192 k-points, bands at 4 k-points): 7 s on 4 vCPUs (Intel Xeon).", "Our DFT code, r²SCAN DFPT Γ-point phonons, permittivity and Born charges with their ground state (12 atoms, 72 k-points, further k-points of its own for the field's response): 22 s on 16 vCPUs (AMD EPYC).", "pydefect, finite-size charge corrections, 16 runs: 2 to 3 s each on 4 vCPUs, summing to 39 s.", "Its runs, timed or not, include those on the perfect crystal, and the semilocal search for the defect's structures."]}}